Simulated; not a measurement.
{"formula": "HfCoIn", "space_group": "Cmcm", "property": "magnetocrystalline anisotropy and orbital moments", "method": {"name": "r²SCAN with spin–orbit coupling, in the projected form, by second variation, summed by tetrahedra", "program": "dft", "known_error": "On 20 ferromagnetic metals in our tests, given their measured structures and orders, it had the measured easy direction for 16 and the anisotropy constant within a factor of two for 10, but another order can reverse its sign. r²SCAN has no unique form for spins that can tilt. On 60 random magnets with small cells, in the DFT code but with smearing, older PAW data and coarser k-meshes, the spin–orbit part in its multicollinear form, which we trust less, differed from the projected form's by a median of 21%, and had the other sign for 6. In the projected form, second variation came within 10% of self-consistent runs for 56 of the 58 of those that had both."}, "notes": ["In the calculated order, spins are opposed in all of the Co–Co pairs at 2.62 Å and in none at 3.22 Å. The real crystal's pattern can be another.", "With so heavy an element, second variation can be a third off a self-consistent result.", "The anisotropy is for 0 K, and includes the dipolar energy. We haven't tested the orbital moments against measurements.", "The remaining notes are on the crystal's structure and ground state.", "r²SCAN puts the magnetic metals Cr, Fe and Co too low in energy beside many of their compounds, so one that has been made can seem unstable, most of all where that element is among its competing phases.", "r²SCAN can give a metal moments that are too large, or that the real one lacks, and can choose the wrong order."], "caution": "The crystal's structure or ground state is in some doubt; see the notes after the results.", "structure": {"cell": {"a": 3.218, "b": 16.511, "c": 4.127}, "sites": [["Hf", "4c", 0, 0.0787, 0.25], ["Co", "4c", 0, 0.4512, 0.25], ["In", "4c", 0, 0.2971, 0.25]], "relaxed_in": "r²SCAN", "starting_structure": "a calculated one from the Alexandria database"}, "values": {"anisotropy_constant_MJ_per_m3": 0.29, "anisotropy_energy_meV_per_magnetic_atom": 0.098, "easy_axis": "c", "hard_axis": "b", "direction_is_clear_of_the_k_point_error": true, "orbital_moments_μB": {"spins along c": {"Hf": -0.008, "Co": 0.052}, "spins along a": {"Hf": -0.007, "Co": 0.052}}}, "ground_state": {"method": "r²SCAN", "program": "dft", "energy_above_hull_meV_per_atom": 69, "magnetic_order": "antiferromagnetic"}, "notes_on_the_results": {"notes": ["Spin–orbit coupling is added to the collinear state by second variation. In r²SCAN the spin moments within atomic spheres are Hf ±0.06, Co ±0.94 μB.", "The easiest direction is c. Spins along a cost 0.098 meV per magnetic atom more, and along b, the hardest, 0.286. The barrier between the first two is K = 0.288 MJ/m³, to within about 0.130 from the k-points and how they are summed.", "In meV per magnetic atom, the energy along a less that along c is made of +0.119 from spin–orbit coupling in second variation with smearing, −0.016 from removing the smearing and −0.005 from the dipolar fields between the atoms (without a sample's shape). Half the change in each element's spin–orbit energy is Hf +0.058, Co +0.023, In +0.026. That splits what two elements cause together equally between them, and would add up to the first part if second order were exact.", "Orbital moments are means over a site's atoms, projected on orthogonalised (Löwdin) atomic orbitals, in second variation, and positive where parallel to the atom's spin.", "The dipolar part is summed over the spin density of the run without spin–orbit coupling. It leaves out each atom's field on itself, taking an atom to be all the points that lie nearest to it. With touching spheres as the atoms, it would be −0.003 meV per magnetic atom, in place of −0.005.", "In its projected form, r²SCAN sees the spin density only along the direction that is being tested, so a tilt of the spins away from that direction has no exchange field.", "The finest k-mesh has 10,800 points. The directions' energies are summed on it by tetrahedra, which have no smearing but converge more slowly with the k-mesh. The density, the spin and orbital moments and the elements' shares have a Gaussian smearing of 0.1 eV. The PAW data and the cutoff, of 561 eV, are the defaults of the DFT code.", "The remaining notes are on the crystal's structure and ground state.", "Learned potentials relaxed some other structures of this formula and put them higher, and DFT didn't calculate them, so one may still be lower."]}, "run_times": {"this_property": ["r²SCAN single point (6 atoms, 400 k-points, spin-polarised): 46 s on 4 vCPUs (Intel Xeon).", "NumPy and SciPy, dipolar sum over the spin density: 4 s on 4 vCPUs (Intel Xeon).", "r²SCAN single point with force-theorem magnetic anisotropy, continued from the converged state, 2 runs (6 atoms, 400 k-points, spin-polarised): 5.1 min (3,200-point k-mesh for the non-self-consistent bands) and 14 min (10,800-point k-mesh for the non-self-consistent bands) on 4 vCPUs (Intel Xeon).", "Together these used 78 vCPU-minutes."]}}